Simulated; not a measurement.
{"formula": "FrMnF4·2H2O", "space_group": "C2/c", "property": "band gap", "method": {"name": "HSE06, without phonons or spin–orbit coupling, but for the values that name the coupling", "program": "dft", "known_error": "In our tests on 44 magnetic insulators of 3d metals, HSE06 missed the measured gap, mostly an edge of absorption, by 0.7 eV on average, and was usually too wide."}, "notes": ["Excitations within a partly filled d shell can absorb light far below this gap.", "That is with the moments along c, and is only an estimate, since a magnet's band edges may be other states in the two methods.", "The remaining notes are on the crystal's structure and ground state.", "Nearly all the compounds of Fr from which the hull is built are copies of like elements' compounds, so a missing competing phase is likelier than usual.", "r²SCAN+U can choose the wrong magnetic order, or give one to a crystal that really has none."], "caution": "The crystal's structure or ground state is in some doubt; see the notes after the results.", "structure": {"cell": {"a": 11.922, "b": 6.756, "c": 9.372, "beta": 122.12}, "sites": [["Fr", "4e", 0, 0.2227, 0.25], ["Mn", "4c", 0.25, 0.25, 0], ["O", "8f", 0.1303, 0.351, 0.733], ["H", "8f", 0.0493, 0.2813, 0.6508], ["H", "8f", 0.1707, 0.4047, 0.6735], ["F", "8f", 0.0948, 0.1683, 0.9836], ["F", "8f", 0.2295, 0.4973, 0.5625]], "relaxed_in": "r²SCAN+U (U = 1.7 eV on Mn)", "starting_structure": "a guess, made by putting other elements into another crystal's structure, with its cell estimated from like compounds, by learned potentials and a fit to DFT's volumes"}, "values": {"band_gap_eV": 4.13, "gap_type": "direct", "valence_top_at": "Γ", "conduction_bottom_at": "Γ", "least_direct_gap_eV": 4.13, "band_gap_with_spin_orbit_eV": 4.13, "sizes_of_the_largest_moments_within_atomic_spheres_μB": {"Mn": 3.29}}, "ground_state": {"method": "r²SCAN+U", "program": "dft", "energy_above_hull_meV_per_atom": 0, "band_gap_eV": 2.34, "band_gap_with_spin_orbit_eV": 2.34, "magnetic_order": "ferromagnetic", "kind_of_order_is_decided_in_this_method": false}, "notes_on_the_results": {"notes": ["Both edges belong to the majority spin.", "Spin–orbit coupling doesn't change the gap in r²SCAN+U on this structure, and so is taken not to change HSE06's.", "The remaining notes are on the crystal's structure and ground state.", "The magnetic order is undecided, since the lowest states are too close to rank with confidence.", "The gap depends on the order: in r²SCAN+U and on the same k-points, another state, with opposed spins and no net moment, has a gap that is 0.07 eV wider."]}, "run_times": {"this_property": ["HSE06 single point with band energies (24 atoms, 3×3×3 k-mesh, bands at 5 k-points, spin-polarised): 26 s on 32 vCPUs (Intel Xeon)."]}}